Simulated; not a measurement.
{"formula": "Pd6AuZn5", "space_group": "Immm", "property": "relaxed structure and formation energy", "method": {"name": "r²SCAN", "program": "dft", "known_error": "On alloys and other crystals with few anions or none in our tests, it missed measured formation enthalpies by 0.05 eV per atom and volumes by 1.5% on average. Its competing phases and elements may have used any of our builds. Put on one zero, their energies agreed within 0.13 meV per atom in nine of ten, but about one magnetic run in fifty ended in another state."}, "notes": ["A learned potential took the relaxation's first steps, and DFT finished it. No distortion of lower symmetry was looked for, except any that an order of spins or orbitals brings, so the crystal may be unstable against one.", "The values with spin–orbit coupling rest on a further run, with no atom moved. All the others leave it out.", "The hull is built from a list of measured and predicted phases of these elements, in the same method. Most of those were relaxed by a learned potential and then loosely by DFT, which in a few left the potential's cell as it was.", "In our tests the cohesive energies of 22 transition metals missed by 0.4 eV per atom on average, and a compound carries its elements' errors in proportion.", "The states at the Fermi level are averaged over about 0.1 eV.", "A label such as Pd1 counts that element's sites, in the structure's order.", "The formation energy is relative to fcc Pd (ferromagnetic in r²SCAN, unlike the real metal; the moments lower that metal by about 10 meV per Pd atom), fcc Au and hcp Zn.", "Our list of phases has no other structure of this formula, so none was compared."], "values": {"formation_energy_eV_per_atom": -0.537, "energy_above_hull_meV_per_atom": 0, "cohesive_energy_eV_per_atom": 3.49, "band_gap_eV": 0.0, "states_at_fermi_level_per_eV_per_atom": 0.21, "unenhanced_sommerfeld_coefficient_mJ_per_K2_per_mol_of_atoms": 0.48, "density_g_per_cm3": 11.22, "volume_Å3_per_atom": 14.34, "magnetic_order": "none", "formation_energy_with_spin_orbit_eV_per_atom": -0.535, "band_gap_with_spin_orbit_eV": 0.0, "states_at_fermi_level_with_spin_orbit_per_eV_per_atom": 0.21, "dimensions_of_bonding": 3, "is_polar": false, "nearest_neighbours_Å": {"Pd–Zn": 2.57, "Pd–Au": 2.77}, "neighbours": {"Pd1": "6 Zn (2 at 2.57, 2 at 2.62 and 2 at 2.68 Å), 2 Au at 2.79 Å and 4 Pd at 2.93 Å", "Pd2": "7 Zn at 2.61 to 2.76 Å, 1 Au at 2.77 Å and 4 Pd (2 at 2.83 and 2 at 2.93 Å)", "Au": "8 Pd (4 at 2.77 and 4 at 2.79 Å) and 4 Zn at 2.81 Å [cuboctahedron]", "Zn1": "8 Pd (4 at 2.57 and 4 at 2.63 Å) and 4 Zn at 2.95 Å [distorted cuboctahedron]", "Zn2": "8 Pd (2 at 2.64, 2 at 2.68 and 4 at 2.76 Å), 2 Au at 2.81 Å and 2 Zn at 2.92 Å [cuboctahedron]", "Zn3": "8 Pd (4 at 2.61, 2 at 2.62 and 2 at 2.63 Å) and 4 Zn (2 at 2.92 and 2 at 2.95 Å) [distorted cuboctahedron]"}, "lowest_mixture_of_other_formulas": [{"formula": "Pd5AuZn4", "space_group": "P4/mmm", "share_of_atoms": 0.833, "formation_energy_eV_per_atom": -0.52, "structure_is_from": "Alexandria"}, {"formula": "PdZn", "space_group": "P4/mmm", "share_of_atoms": 0.167, "formation_energy_eV_per_atom": -0.596, "structure_is_from": "the Materials Project"}], "energy_above_that_mixture_meV_per_atom": -4}, "structure": {"cell": {"a": 4.119, "b": 6.846, "c": 12.203}, "sites": [["Pd", "4g", 0, 0.2742, 0], ["Pd", "8l", 0, 0.2337, 0.3291], ["Au", "2b", 0, 0.5, 0.5], ["Zn", "2c", 0.5, 0.5, 0], ["Zn", "4i", 0, 0, 0.1568], ["Zn", "4j", 0.5, 0, 0.3266]], "relaxed_in": "r²SCAN", "before_relaxation": {"source": "a calculated one from the Alexandria database", "space_group": "Immm", "cell": {"a": 4.163, "b": 6.963, "c": 12.295}, "sites": [["Pd", "4g", 0, 0.2741, 0], ["Pd", "8l", 0, 0.2339, 0.3293], ["Au", "2b", 0, 0.5, 0.5], ["Zn", "2c", 0.5, 0.5, 0], ["Zn", "4i", 0, 0, 0.1566], ["Zn", "4j", 0.5, 0, 0.326]]}}, "notes_on_the_results": {"notes": ["The relaxed crystal is itself among the listed phases, one from Alexandria.", "No lower state came from starting with parallel spins."]}, "run_times": {"relaxation_and_ground_state": ["The learned potential PET-MAD, first guess at the structure, which DFT may not use (12 atoms): 16 s on 4 vCPUs (AMD EPYC).", "r²SCAN single point, 5 runs (12 atoms): from 11 s (192 k-points, light settings) to 34 s (480 k-points) on 4 vCPUs (AMD EPYC), summing to 96 s.", "r²SCAN relaxation, 2 runs (12 atoms): 12 s (243 k-points, 5 steps) and 15 s (480 k-points, 4 steps) on 16 vCPUs (AMD EPYC).", "r²SCAN single point with band energies (12 atoms, 300 k-points, bands at 233 k-points): 18 s on 16 vCPUs (AMD EPYC).", "r²SCAN single point with density of states (12 atoms, 135 k-points, 1,080-point k-mesh for the density of states): 14 s on 16 vCPUs (AMD EPYC).", "r²SCAN+SOC single point with density of states (12 atoms, 135 k-points, 1,080-point k-mesh for the density of states): 43 s on 16 vCPUs (AMD EPYC).", "Together these used 35 vCPU-minutes."]}}